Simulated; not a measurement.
{"formula": "Zr2ON2", "space_group": "P1", "property": "Bader charges", "method": {"name": "r²SCAN, with Bader's analysis of the density", "program": "our DFT code", "known_error": "In our tests on over 100 crystals, our DFT code's and VASP's mean charges of an element differed by 0.01 e in the median, and by about 0.3 e at most, in perchlorates, where our DFT code's match a calculation with all the electrons."}, "notes": ["Sites are numbered by element in the order of the structure's list, and are given only where an element's atoms differ by 0.05 e or more.", "A Bader charge is not an oxidation state: in a salt it's usually smaller, and in an alloy it also counts how the atoms share the space.", "Our own script averages the atoms' charges, and gives any maximum of the density on a bond between two like atoms of a non-metal or metalloid to those atoms.", "The remaining notes are on the crystal's structure and ground state.", "The gap in r²SCAN is typically 20 to 30% too narrow, by our tests."], "caution": "The crystal's structure or ground state is in some doubt; see the notes after the results.", "structure": {"cell": {"a": 8.776, "b": 8.782, "c": 8.79, "alpha": 109.61, "beta": 109.26, "gamma": 109.42}, "sites": [["Zr", "1a", 0, 0, 0], ["Zr", "1a", 0.0065, 0.5077, 0.5011], ["Zr", "1a", 0.042, 0.7749, 0.3109], ["Zr", "1a", 0.217, 0.7411, 0.031], ["Zr", "1a", 0.246, 0.5297, 0.2721], ["Zr", "1a", 0.259, 0.0361, 0.786], ["Zr", "1a", 0.299, 0.3187, 0.5344], ["Zr", "1a", 0.4642, 0.2857, 0.2518], ["Zr", "1a", 0.5001, 0.5631, 0.0586], ["Zr", "1a", 0.5091, 0.062, 0.5622], ["Zr", "1a", 0.5448, 0.7927, 0.8242], ["Zr", "1a", 0.7183, 0.2472, 0.0305], ["Zr", "1a", 0.7448, 0.0232, 0.275], ["Zr", "1a", 0.7568, 0.5435, 0.7828], ["Zr", "1a", 0.8021, 0.8298, 0.5493], ["Zr", "1a", 0.9718, 0.2835, 0.7458], ["O", "1a", 0.0304, 0.2589, 0.5195], ["O", "1a", 0.2402, 0.0722, 0.5475], ["O", "1a", 0.27, 0.0008, 0.0225], ["O", "1a", 0.2826, 0.5744, 0.5557], ["O", "1a", 0.5312, 0.5694, 0.3301], ["O", "1a", 0.7269, 0.2736, 0.3002], ["O", "1a", 0.7717, 0.3066, 0.832], ["O", "1a", 0.7864, 0.795, 0.2717], ["N", "1a", 0.0192, 0.7626, 0.5542], ["N", "1a", 0.0335, 0.0809, 0.7979], ["N", "1a", 0.2182, 0.266, 0.2534], ["N", "1a", 0.2247, 0.4882, 0.0132], ["N", "1a", 0.2978, 0.8054, 0.3199], ["N", "1a", 0.4811, 0.987, 0.7656], ["N", "1a", 0.4855, 0.8133, 0.0509], ["N", "1a", 0.4977, 0.3049, 0.0177], ["N", "1a", 0.5123, 0.5201, 0.8142], ["N", "1a", 0.5297, 0.2907, 0.5098], ["N", "1a", 0.7168, 0.0269, 0.5132], ["N", "1a", 0.7407, 0.7589, 0.7341], ["N", "1a", 0.8002, 0.0463, 0.0597], ["N", "1a", 0.9807, 0.7741, 0.0558], ["N", "1a", 0.9827, 0.497, 0.2348], ["N", "1a", 0.9942, 0.5405, 0.7479]], "relaxed_in": "r²SCAN", "starting_structure": "a calculated one from the Materials Project"}, "values": {"mean_charges_e": {"Zr": 2.46, "O": -1.41, "N": -1.76}, "charges_of_unlike_sites_e": {"Zr1": 2.42, "Zr2": 2.5, "Zr3": 2.45, "Zr4": 2.43, "Zr5": 2.46, "Zr6": 2.49, "Zr7": 2.48, "Zr8": 2.49, "Zr9": 2.46, "Zr10": 2.44, "Zr11": 2.42, "Zr12": 2.46, "Zr13": 2.5, "Zr14": 2.44, "Zr15": 2.44, "Zr16": 2.48}, "mean_basin_volumes_Å3": {"Zr": 10.9, "O": 13.4, "N": 15.0}}, "ground_state": {"method": "r²SCAN", "program": "our DFT code", "energy_above_hull_meV_per_atom": 6, "magnetic_order": "none"}, "notes_on_the_results": {"notes": ["The remaining notes are on the crystal's structure and ground state.", "The crystal lies 6 meV per atom above another structure of this formula, one from the Materials Project in space group P1 too but with its atoms arranged differently."]}, "run_times": {"this_property": ["Our DFT code, r²SCAN single point with Bader charges (40 atoms, 96 k-points): 49 s on 16 vCPUs (AMD EPYC)."]}}